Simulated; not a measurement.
{"formula": "Ta2C", "space_group": "P-3m1", "property": "electron–phonon coupling and superconductivity", "method": {"name": "Harmonic phonons and their coupling to the electrons by linear response in r²SCAN, without spin–orbit coupling, and then the isotropic Eliashberg equations, with an assumed μ* of 0.13, the conventional value (arXiv:cond-mat/9604124), which we take at the phonons' root mean square energy", "program": "dft", "known_error": "In our tests on 39 superconductors it gave 0.3 to 5.5 times the measured transition temperature, and typically 1.3 times, on 20 its λ was typically 1.5 times the value inferred from experiment, and a few metals that hardly superconduct, or don't, got transitions of up to 12 K."}, "notes": ["The mesh of phonons stands for a supercell 12 Å wide. The electrons' smearing of 0.4 eV, with which the phonons were calculated, can hide a weak charge-density wave.", "Spin–orbit coupling is left out, which may matter with Ta.", "A transition temperature of zero means that none was found down to 0.1 K."], "caution": "The crystal's structure or ground state is in some doubt; see the notes after the results.", "values": {"electron_phonon_coupling_lambda": 0.19, "lambda_by_the_element_that_moves": {"Ta": 0.16, "C": 0.03}, "three_lowest_branches_share_of_lambda_percent": 48, "most_strongly_coupled_share_of_the_zone_that_gives_half_of_lambda_percent": 25, "superconducting_temperature_K": 0.0, "superconducting_temperature_at_other_mu_star_K": {"0.10": 0, "0.16": 0}, "superconducting_temperature_anisotropic_K": 0.0, "sommerfeld_coefficient_with_phonon_enhancement_mJ_per_K2_per_mol_of_formula_units": 1.8, "states_of_both_spins_at_fermi_level_per_eV_per_atom": 0.21, "plasma_energy_eV": 3.8, "root_mean_square_fermi_speed_1e6_m_per_s": 0.61, "coupling_weighted_logarithmic_mean_phonon_energy_meV": 20, "coupling_weighted_root_mean_square_phonon_energy_meV": 36, "lambda_times_mean_square_phonon_energy_meV2": 250, "phonon_energy_below_which_half_of_lambda_lies_meV": 18, "highest_phonon_energy_meV": 85}, "measured": ["Measured: superconducting temperature 3.26 K.", "Measured: superconducting temperature 3.2 K."], "structure": {"cell": {"a": 3.11, "c": 4.943}, "sites": [["Ta", "2d", "1/3", "2/3", 0.2534], ["C", "1a", 0, 0, 0]], "relaxed_in": "r²SCAN", "starting_structure": "a measured one from the Crystallography Open Database"}, "ground_state": {"method": "r²SCAN", "program": "dft", "energy_above_hull_meV_per_atom": 0, "magnetic_order": "none"}, "notes_on_the_results": {"notes": ["With an eighth of the points on the mesh for the Fermi surface, λ comes out 7% lower. That is usually mostly the coarser mesh's own error, and no error bar. The full mesh's density of states is within 3% of the converged one. The phonons' own mesh wasn't refined. The phonons were calculated directly at only some of the wavevectors that would double the primitive cell, so an instability there could be missed. They are only interpolated at q = (0, 0, 0.5) and q = (0.5, 0, 0.5) in the reciprocal axes of the cell that is given.", "The remaining notes are on the crystal's structure and ground state.", "Learned potentials relaxed some other structures of this formula and put them higher, and DFT didn't calculate them, so one may still be lower."]}, "run_times": {"this_property": ["r²SCAN single point (3 atoms, 288 k-points): 5 s on 4 vCPUs (AMD EPYC).", "r²SCAN relaxation (3 atoms, 1,125 k-points, 3 steps): 6 s on 4 vCPUs (AMD EPYC).", "r²SCAN relaxation (3 atoms, 6,174 k-points, 3 steps): 9 s on 16 vCPUs (AMD EPYC).", "r²SCAN DFPT electron–phonon coupling with its ground state, Boltzmann resistivity and Eliashberg equations (3 atoms, 972 k-points, 36-point q-mesh, 18,432-point fine k- and q-mesh): 20 min on 16 vCPUs (AMD EPYC).", "Together these used 5.4 vCPU-hours."]}}